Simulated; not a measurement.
{"property": "adsorption energy", "adsorbate": "OMCTS", "adsorbate_name": "octamethylcyclotetrasiloxane", "adsorbate_formula": "C8H24O4Si4", "surface": "bare Cu(111)", "series": ["Adsorption of OMCTS on the metals, nitrides and oxides that meet in selective deposition, changing the surface"], "definition": "The energy of the slab with one adsorbate, less those of the relaxed clean slab and the free adsorbate, so that a negative one means binding. It has no zero-point, thermal or spin–orbit term.", "method": "Plane-wave PAW DFT, with a dipole correction and Gaussian smearing of 0.2 eV, extrapolated to none. r²SCAN+rVV10 relaxed the slabs at a cutoff of 570 eV with a shifted 2×2 mesh, and their energies are single points with a shifted 3×3 mesh. rev-vdW-DF2 and vdW-DF2 each relaxed the lowest structure and its references again, with no search of its own (so a looser form may be lower in it) and with the slab scaled to its own lattice, at 510 eV (570 for vdW-DF2). The free adsorbate is in a box, at Γ with 0.01 eV of smearing, relaxed from a conformer that the learned potential OrbMol chose. The DFT code's cutoffs are the middle of a smooth edge, and its single points have its search for lower electronic states. The slab's runs have no spin.", "slab": "The slab was cut from the bulk crystal, with 4 atomic layers. The lowest 2 are held at the bulk's places. Its pattern was then repeated in a wider cell. Its cell has 108 Cu, and one adsorbate on one side, which is 0.67 per nm².", "search": "The learned potential PET-MAD with D3 and another learned potential proposed poses from 240 starts and 48 further moves. DFT took a few steps in 10 trials, and went on to relax 4. The search was for the whole molecule, and didn't look for its reactions, whose products may lie much lower. Starts were put in contact, so a barrier may lie between the gas and a structure here.", "known_errors": "Against 16 measured energies of NH₃ and small organic molecules on Cu, Ag, Au and Pt, r²SCAN+rVV10 failed our check. It missed them by 0.22 eV on average (31% of their mean), always binding too strongly, and changes between like cases by 0.22 eV (42%). The other methods' errors in the energies were 11% in rev-vdW-DF2, 34% in vdW-DF2 and 55% in RPBE (4 cases). None of those adsorbates had Si. Against the RPA on its own structures, on Cu, Ru, Mo and TiN, r²SCAN+rVV10 bound molecules more strongly by 0.42 eV on average (44%, in 38 cases), and atoms and radicals by 0.45 eV (12%, in 17). rev-vdW-DF2 did so by 21% and 13%. In 70 random cases, two searches that were at least as thorough as this one differed by over 0.05 eV in five (by up to 1.2 eV, or about 50%), and in a sixth only one of them found a minimum with the molecule whole. So a lower structure is missed in a few per cent or more. In 25 cases, 1.3 to 2 times the area moved the energy by 0.02 eV on average (1%), and 0.19 at most. On ten metallic faces two more held layers moved CO's and O's energies by 0.06 eV on average (2%), and by 0.13 at most.", "adsorption_energy_eV": {"r²SCAN+rVV10": -0.96, "rev-vdW-DF2": -0.71, "vdW-DF2": -0.66}, "agreement": "The 3 functionals agree on the sign. They span 0.30 eV, or 31% of r²SCAN+rVV10's value.", "log10_of_the_desorption_rate_per_s": {"about": "Only an estimate, which takes the binding energy for the barrier. Its prefactor of 1e16 per second is assumed, and could be off by two or three powers of ten. Each 0.1 eV of error in the energy is about another, and r²SCAN+rVV10 mostly binds too strongly, so the true rate is probably higher, and may lie outside the range. A reaction may come first.", "150 °C": {"r²SCAN+rVV10": 5, "range_over_the_functionals": [5, 8]}, "300 °C": {"r²SCAN+rVV10": 8, "range_over_the_functionals": [8, 10]}}, "in_r²SCAN+rVV10": {"geometry": {"about": "A bond here is a distance within 0.4 Å of the sum of two covalent radii, or 0.3 Å with H, and a partial one within about 0.7 Å.", "binding": "Its H is near enough to the surface's Cu for a long or partial bond.", "bonds_to_the_surface": {"adsorbate H (which had bonds to 1 C) to surface Cu": {"ang": [2.25], "bond_index_ICOBI": [0.02]}}, "height_of_its_lowest_C_over_the_outermost_Cu_ang": 3.2, "its_most_changed_bonds_free_and_adsorbed_ang": {"Si–C": [[1.852, 1.863], [1.855, 1.848], [1.855, 1.86], [1.852, 1.849]]}, "largest_move_in_the_slab_but_for_H_ang": {"Cu": 0.01}, "shortest_distance_to_its_periodic_images_ang": 5.08}, "parts_of_the_energy_eV": {"straining_the_slab": 0.0, "straining_the_adsorbate": 0.04, "between_its_periodic_images_without_the_slab": -0.02, "joining_the_two_in_those_shapes": -0.98}, "rVV10's_term_within_the_whole_eV": -0.74, "bader_charges_e": {"net_on_the_adsorbate's_atoms": -0.06, "at_its_closest_bonds_before_and_after": {"adsorbate H (which had bonds to 1 C)": [0.01, -0.01], "surface Cu": [-0.03, 0.0]}}, "dipole_of_the_free_adsorbate_debye": 0.0, "work_function_clean_and_covered_eV": [4.94, 4.4], "d_band_centre_of_the_clean_site_from_the_fermi_level_eV": {"Cu": -2.6}, "other_relaxed_structures": [{"binding": "No atom of it is within bonding distance of the surface, and it has no ordinary hydrogen bond.", "energy_from_the_same_zero_eV": -0.96}], "structure": {"about": "In Å, from the slab's nearest atom, with z along the outward normal.", "cell_ang": [[13.081, 0.0, 0.0], [-6.541, 11.329, 0.0], [0.0, 0.0, 30.0]], "adsorbate": ["C -4.43 2.93 3.21", "Si -3.60 2.03 4.60", "C -2.96 3.19 5.89", "O -2.36 1.17 3.95", "Si -1.40 -0.10 4.34", "C 0.12 0.00 3.30", "C -1.03 -0.08 6.16", "O -2.18 -1.49 3.96", "Si -3.27 -2.52 4.61", "C -2.47 -3.57 5.91", "C -3.98 -3.54 3.23", "O -4.46 -1.66 5.33", "Si -5.47 -0.39 5.07", "C -6.08 -0.44 3.31", "C -6.84 -0.48 6.31", "O -4.65 1.00 5.32", "H -3.74 3.63 2.73", "H -4.76 2.21 2.44", "H -5.31 3.49 3.53", "H -2.21 3.87 5.48", "H -2.51 2.64 6.72", "H -3.78 3.79 6.30", "H 0.68 0.93 3.45", "H 0.80 -0.85 3.46", "H -0.19 -0.03 2.24", "H -0.52 0.85 6.44", "H -0.39 -0.91 6.45", "H -1.95 -0.14 6.75", "H -3.18 -4.29 6.33", "H -2.09 -2.96 6.73", "H -1.63 -4.13 5.49", "H -4.43 -2.89 2.48", "H -4.75 -4.24 3.58", "H -3.19 -4.12 2.74", "H -6.63 -1.36 3.09", "H -6.74 0.40 3.09", "H -5.23 -0.38 2.62", "H -6.44 -0.45 7.33", "H -7.40 -1.41 6.21", "H -7.53 0.35 6.20"], "nearest_atoms_of_the_slab": ["Cu 0.00 0.00 0.00", "Cu -4.37 2.52 0.01", "Cu -4.37 -2.52 -0.01", "Cu -4.36 0.00 -0.01", "Cu -2.18 -3.78 0.00", "Cu -6.55 -1.26 0.00", "Cu -4.37 -5.04 0.00", "Cu -4.36 5.04 0.00", "Cu -2.18 3.78 0.00", "Cu -6.55 1.26 -0.01", "Cu -2.19 -1.26 0.01", "Cu -2.19 1.26 0.01", "Cu 0.00 -2.52 0.00", "Cu -6.55 -3.78 0.00", "Cu 0.00 2.52 0.00", "Cu -6.55 3.78 0.00", "Cu 2.18 -1.26 0.00", "Cu 2.18 1.26 0.00", "Cu -2.19 -6.30 0.01", "Cu -8.73 0.00 0.00"]}}, "as_the_other_functionals_relaxed_it": {"rev-vdW-DF2": {"lattice_longer_by_percent": 1.3, "binding": "No atom of it is within bonding distance of the surface, and it has no ordinary hydrogen bond.", "distance_from_its_H_to_Cu_ang": 2.37}, "vdW-DF2": {"lattice_longer_by_percent": 5.4, "binding": "No atom of it is within bonding distance of the surface, and it has no ordinary hydrogen bond.", "distance_from_its_H_to_Cu_ang": 2.63}}, "orbital_levels_from_the_vacuum_eV": {"about": "An empty level within 1.2 eV of the vacuum is left out.", "r²SCAN+rVV10": {"free_adsorbate": {"highest_filled": -6.76}}}, "runs_below": "They are those on the slab with its adsorbate, and any that ran out of memory. The references' had like inputs, and are left out with their warnings. The first steps were stopped after six on purpose, which the DFT code can call a failure.", "run_times": ["relaxations with a learned potential, and not DFT (148 atoms): 49 s on one shared H100.", "search for poses with the learned potential PET-MAD-S 1.6.0 and D3 (148 atoms): 2,258 s on 16 vCPUs (AMD EPYC).", "r²SCAN+rVV10 first steps from several poses in the DFT code, 3 runs (148 atoms): 2,209 to 3,564 s each on 8 vCPUs (AMD EPYC, Intel Xeon).", "r²SCAN+rVV10 relaxation, 3 runs (148 atoms): 214 to 247 s each on 8 vCPUs (AMD EPYC, Intel Xeon).", "r²SCAN+rVV10 single point, 4 runs (148 atoms): 695 to 1,400 s each on 16 vCPUs (AMD EPYC).", "rev-vdW-DF2 relaxation (148 atoms): 574 s on 8 vCPUs (AMD EPYC).", "rev-vdW-DF2 single point (148 atoms): 102 s on 32 vCPUs (AMD EPYC).", "run in the DFT code that needed more memory: 209 s on 8 vCPUs (AMD EPYC).", "vdW-DF2 relaxation (148 atoms): 535 s on 16 vCPUs (AMD EPYC).", "vdW-DF2 single point (148 atoms): 190 s on 32 vCPUs (AMD EPYC)."]}